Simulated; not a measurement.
{"step": "Ru(C6H6)(tmm)* → Ru(C6H6)* + tmm*", "covered_by": "H*, 16 in the cell, or 10.1 a nm²", "abbreviations": {"tmm": "trimethylenemethane, C4H6", "C6H6": "benzene, C6H6"}, "face": "Ru(0001)", "about": "Part of a network of reactions for the thermal atomic layer deposition of Ru on itself. The slab was cut from the crystal at rev-vdW-DF2's lattice (a = 2.711, c = 4.276 Å), and is 6.4 Å thick, with its lowest 50% of atoms held. In rev-vdW-DF2's tests of this slab with Cl, CO and an adatom, a finer k-mesh than the energies' moved an energy of adsorption by up to 0.01 eV (0.5%), a wider cell (where the site was the same) by 0.01 eV (0.6%), and more held layers by 0.07 eV (3.3%), where the percentages are of those energies' mean size.", "method": "Plane-wave PAW DFT in our DFT code. rev-vdW-DF2 made the structures and vibrations, from starts that learned potentials proposed, and r²SCAN+rVV10, optB88-vdW and RPBE are single points on those structures. optB88-vdW is close kin to rev-vdW-DF2, so their agreement shows little. RPBE has no dispersion, so it binds large fragments too weakly, to the slab and to each other. A star marks what is adsorbed. Energies are electronic, with no zero-point energy unless they say so. PET-MAD ran with D3 dispersion. The slab is Ru100, with its lowest 50 atoms held, in a cell of 1.59 nm² by 27.5 Å, with a dipole correction. Its k-mesh is 2×2 shifted for structures and 3×3 shifted for energies, which are extrapolated from a Gaussian smearing of 0.2 eV. Each energy had a search for lower electronic states. rev-vdW-DF2's also tested for a magnet, and the other methods have spin only where it found one. In a bond or a structure the slab's atoms are marked (s) and the layer's (l), and z is from the slab's highest atom under the layer alone. Atoms count as bonded within 1.22 times the sum of their covalent radii plus 0.1 Å, and hollows of different stacking aren't told apart. Wavenumbers are with the slab held still, so by the reduced mass the stretch of a bond to one of its atoms is too low, by up to about half where that atom is much the lighter. The layer is held still too, so the stretch of a heavy atom's bond to one of its light atoms can be several times too low. The layer's copies are spectators, and whatever the equation names is added to them. Every structure has that same count, which stay whole on the slab but are arranged anew, and its energy is taken against the layer alone, as its own search arranged it, which needn't be the lowest way. What is added can squeeze the spectators into the rest of a small cell, which can cost more than on a wide face at this coverage. Only a metal atom that is added, bare or in a complex, may bond to spectators, and not if one of its ligands is their like. Any other bond to one counts as another species, and so as another step. Whether such a layer would form, or last at a process's temperature, isn't tested here. Each reactant and product is at its lowest found, in a cell of its own with the whole layer. But Ru(C6H6)(tmm)* was sought by landing the free molecule, so a lower form may lie behind a barrier. A path may pass through such a form, and the values still count from the given one.", "the_layer_alone_in_rev-vdW-DF2": {"copies_by_their_bonds": {"H to 3 Ru": 16}}, "search": "The learned potential PET-MAD began 64 scans, tried tops in 32 further arrangements of the spectators, and refined the lowest. DFT tried 1 of its lowest paths, and a lower one may exist. Moves between sites, of the spectators too, are taken to be faster than the step.", "known_errors": ["Against 15 barriers of small molecules on Ru, Rh, Ir and NiAl, derived from measurements (three are those of functionals that match molecular beams, one of them RPBE), the mean absolute error was 0.41 eV (46% of the mean size) in rev-vdW-DF2, 0.50 (55%) in r²SCAN+rVV10, 0.35 (39%) in optB88-vdW and 0.16 (18%) in RPBE. On average rev-vdW-DF2 put the 7 from the gas 0.56 eV (77%) too low, the 5 splittings on the surface 0.29 eV (31%) too low and the 3 recombinations 0.28 eV (22%) too high. In rev-vdW-DF2, 29 differences between them of over 0.2 eV (0.87 on average) were 58% off, and 86% had the right sign. So rev-vdW-DF2 missed our pass mark (0.2 eV and 25%, with differences under 50% off and 85% right in sign). RPBE met it. Trends between faces are barely tested. No measured case had a halogen, a precursor or a large ligand, or was on Mo or a silicide.", "In all 26 whole reactions that were checked against tabulated enthalpies (of metal halides, carbonyls and RuO₄), all four methods put the way from the gaseous precursor to the film too far uphill, by a mean 1.6 to 1.9 eV a molecule (47% to 57% of the mean size). Their spread doesn't show this error, and how it's shared among the steps is unknown.", "That check is of clean faces. Among spectators only two values were checked, water's binding among O on Ru and CO's barrier to burning among O on Rh (with 0.44 of a layer, against the measured 0.5), and the mean absolute error was 0.18 eV (20% of the mean size) in rev-vdW-DF2, 0.33 (37%) in r²SCAN+rVV10, 0.18 (21%) in optB88-vdW and 0.27 (30%) in RPBE. These are too few for a pass.", "A lower arrangement may exist. A fragment that is no step's reactant has seldom had such a start.", "Of 161 random states and tops on covered faces, a search twice as long from another seed found one lower by over 0.1 eV for 29 (18%), by 1.12 eV at most, and only a higher one for 25. It found one for 1 of the 2 that had none.", "In 14 random cases with no spin in the narrower cells, VASP's r²SCAN+rVV10 gave the saddles' heights over their two ends within 0.008 eV of this program's on average (1.0% of their mean size), and 0.04 eV at worst."], "outcome": "On the lowest proposed path DFT couldn't converge this step's saddle, so the barrier is only an estimate, which may be too high or too low. The top is no stationary point: DFT relaxed it with its reacting coordinates held where PET-MAD's path was highest, and with springs on any other bond within the adsorbate that was about to part. ", "in_rev-vdW-DF2": {"apart": {"Ru(C6H6)(tmm)*": "C to 1 Ru (×6)"}, "at_the_top": {"bonds_to_the_slab_Å": {"C2–Ru(s)": [2.15], "C6–Ru(s)": [2.36], "C9–Ru(s)": [2.37]}, "own_bonds_Å": {"Ru1–C5": 2.06, "C2–C5": 1.47, "Ru1–C6": 2.25, "C5–C6": 1.46, "Ru1–C9": 2.28, "C5–C9": 1.46, "Ru1–C12": 2.2, "Ru1–C14": 2.21, "C12–C14": 1.42, "Ru1–C16": 2.23, "C14–C16": 1.43, "Ru1–C18": 2.27, "C16–C18": 1.42, "Ru1–C20": 2.21, "C18–C20": 1.42, "Ru1–C22": 2.18, "C12–C22": 1.42, "C20–C22": 1.43}, "bader_charge_e": -0.06, "bader_charges_e": {"Ru1": 0.62, "C2": -0.12, "C5": -0.11, "C6": -0.3, "C9": -0.29, "C12": -0.06, "C14": -0.08, "C16": -0.08, "C18": -0.07, "C20": -0.08, "C22": -0.07}, "work_function_eV": {"the_layer_alone": 5.28, "with_it": 3.92}, "wavenumbers_cm-1": "33 37 41 73 77 92 98 130 133 229 254 311 338 348 369 382 396 411 467 490 574 587 596 604 650 696 750 762 781 816 840 861 897 903 914 924 953 968 984 988 1001 1016 1027 1123 1128 1131 1264 1286 1314 1377 1381 1396 1409 1418 1424 1473 1485 2919 2930 2954 3019 3080 3087 3093 3098 3099 3104 3104 3115", "to_the_nearest_spectators_Å": ["C2–H(l) 2.30", "H7–H(l) 2.68", "H10–H(l) 2.74"]}}, "notes": ["The clean face's top is no saddle.", "The two faces' tops are bound in unlike ways, so their difference includes a change of path.", "In RPBE the reactant lies above the free molecule at this structure, so barriers and rates from that state mean little there."], "doubts": ["The barrier to getting through the layer from the gas has no estimate here, and may be what limits this step."], "run_times": ["a search for a fragment's layers with the learned potential PET-MAD (138 atoms): 2,236 s on 16 vCPUs (AMD EPYC).", "anneals by molecular dynamics, and relaxations with a learned potential, and not DFT (116 atoms): 110 s on one shared H100.", "relaxations with a learned potential, and not DFT (116 atoms): 1 s on one shared H100.", "rev-vdW-DF2 relaxation of a slab in our DFT code, 5 runs (116 atoms): 65 to 270 s each on 16 vCPUs (AMD EPYC, Intel Xeon).", "rev-vdW-DF2 single point on a slab in our DFT code, with a search for lower electronic states, 3 runs (116 atoms): 39 to 868 s each on 16 vCPUs (AMD EPYC).", "a search for a fragment's poses with the learned potential PET-MAD (123 atoms): 1,322 s on 16 vCPUs (AMD EPYC).", "a search for a step's saddles with the learned potential PET-MAD, 2 runs (123 to 139 atoms): 7,081 to 11,231 s each on 16 vCPUs (AMD EPYC, Intel Xeon).", "a search for a fragment's poses among spectators with the learned potential PET-MAD (139 atoms): 398 s on 16 vCPUs (AMD EPYC).", "a run of our DFT code that needed more memory, 5 runs (139 atoms): 1,509 to 5,510 s each on 16 vCPUs (AMD EPYC, Intel Xeon).", "rev-vdW-DF2 search for a saddle and its ends in our DFT code, with the learned potential PET-MAD choosing the steps (139 atoms): 10,997 s on 32 vCPUs (AMD EPYC).", "r²SCAN+rVV10 single point on a slab in our DFT code, with a search for lower electronic states, 2 runs (116 to 139 atoms): 326 to 983 s each on 16 vCPUs (AMD EPYC, Intel Xeon).", "optB88-vdW single point on a slab in our DFT code, with a search for lower electronic states, 2 runs (116 to 139 atoms): 128 to 479 s each on 16 vCPUs (AMD EPYC, Intel Xeon).", "RPBE single point on a slab in our DFT code, with a search for lower electronic states, 2 runs (116 to 139 atoms): 71 to 280 s each on 16 vCPUs (AMD EPYC, Intel Xeon).", "rev-vdW-DF2 single point on a slab in our DFT code, with a search for lower electronic states (139 atoms): 644 s on 32 vCPUs (Intel Xeon).", "rev-vdW-DF2 force constants of an adsorbate by finite differences in our DFT code, 4 runs (139 atoms): 1,756 to 5,084 s each on 32 vCPUs (Intel Xeon)."]}